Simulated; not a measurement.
{"series": "Hyperfine couplings: single H atoms in oxygen vacancies in amorphous In–Ga–Zn oxide (In:Ga:Zn = 2:1:1)", "what_changes": "the site", "about": "These values are gathered from the members' own records, and the series may have further members that aren't given here. A pair of members is compared in the methods that have both. The methods disagree on it if two put it in opposite orders, each by more than any stated margin, and it's otherwise too close to tell if one is within that margin. Signs are counted likewise. A percentage is null where the mean size is within the margin. Agreement between methods doesn't show that they're right.", "quantities": [{"quantity": "the standard deviation of the whole ESR pattern at charge 0 (with one electron trapped on metals), in mT", "methods_and_checks": ["Plane-wave PAW DFT in VASP 6.6.1, with the potentials In_d, Ga_d_GW, Zn, O and H, at 450 eV, in a periodic amorphous cell of about 72 metal atoms, made self-consistent at the one k-point (¼, ¼, ¼). Each run begins with a rough one in PBEsol, which in a charged cell gives a BRMIX warning, as it starts from neutral atoms. Every run is a single point at a structure that r²SCAN relaxed in our DFT code, in a cell that a learned potential had quenched. A defect's structure is a minimum from a search about one site. It needn't be the lowest there, nor its charge the stable one. The cell has one defect for about 100 O, and a uniform background cancels any charge. Its O are matched to the perfect film's by the least movement, which also names any vacant site, and a distance from the defect is from the nearest of that site and its H. r²SCAN and LAK are meta-GGAs, and HSE06 is a screened hybrid. A hyperfine coupling, as ESR or ENDOR sees it, is between the cell's one unpaired electron and a nucleus, with the atoms at rest, scalar relativity and no spin–orbit coupling. It has an isotropic (Fermi contact) part and a dipolar one, and its principal values include both. The core's polarisation is included for O, and left out for the metals. The nuclear g-factors are 5.586 for ¹H, −0.758 for ¹⁷O, 1.231 for ¹¹⁵In, 1.344 for ⁶⁹Ga and 0.350 for ⁶⁷Zn, from PySCF's table. An atom's spin is that within its own sphere, so the atoms' spins add up to less than one, and H's small sphere holds only about 37% of a neutral H atom's. The spread is the share of the atoms over which the spin lies, by the participation ratio of their spins' sizes. The pattern's standard deviation is that in field of all the ESR lines together, resolved splittings included, from the couplings of all the cell's In, Ga and H, taken as those isotopes, over all directions, at a g of 2 and in a much greater field. It isn't one line's width, and where one nucleus gives most of it, ESR may see separate lines. In, Ga and Zn count as bonded to O within 2.65, 2.35 and 2.5 Å, and to H within 2.45, 2.2 and 2.25, and H to O within 1.3. Such a form is almost never the stable one, and many sites have none. Of about 2,100, 99% lay over the mean of the two neighbouring charges in HSE06, and a neutral H atom by 1.7 to 3.2 eV. In eight small radicals in r²SCAN, each element's largest principal values were on average within 3% of those of PySCF with all electrons. In another, whose spin lies in a p orbital of O, r²SCAN's isotropic part there was 50% too large, and HSE06's 4%. At a Zn with spin in its d shell, the core's term that is left out can exceed the isotropic coupling. In six defects' cells in r²SCAN, four k-points moved the largest isotropic coupling by at most 3%, though in three the gap closed, so a larger cell, which wasn't tried, might not hold the electron so. LAK's and HSE06's values are at r²SCAN's structure, and would differ at their own. No second code has repeated a film. Against the largest principal values at ten nuclei, of interstitial Zn in ZnSe, H in CaF₂, muonium in MgO and the radicals ZnH, GaO and InO, HSE06's median miss was 5%, with eight within 30%, which passes our bars of 15% and three quarters. r²SCAN's was 5%, and LAK's 6%. But the only Ga and In among them, in GaO and InO, were 46 and 68% too small in HSE06, 30 and 44% in r²SCAN, and 10 and 12% in LAK. We found no measured coupling of a vacancy, or in a film."], "members": [{"member": "cell 1, site 106", "note": "Its form lies over another that a wider search found at its site."}, {"member": "cell 2, site 107", "note": "Its form lies over another that a wider search found at its site."}, {"member": "cell 3, site 115", "note": "Its form is shallow in r²SCAN, and may ionise in a larger cell.", "r²SCAN": 260.6, "LAK": 272.5, "HSE06": 289.9}, {"member": "cell 3, site 146", "note": "Its form is shallow in r²SCAN, and may ionise in a larger cell. Its form is a separate and much higher structure. Its form relaxes to another structure in HSE06, and ionises.", "r²SCAN": 112.8, "LAK": 120.4, "HSE06": 116.6}, {"member": "cell 5, site 146", "note": "Its form is shallow in r²SCAN, and may ionise in a larger cell."}, {"member": "cell 5, site 77", "note": "Its form is shallow in r²SCAN, and may ionise in a larger cell. Its form lies over another that a wider search found at its site.", "r²SCAN": 237.1, "LAK": 224.2, "HSE06": 251.5}, {"member": "cell 5, site 92"}, {"member": "cell 6, site 140"}, {"member": "cell 6, site 99", "note": "Its form is shallow in r²SCAN, and may ionise in a larger cell.", "r²SCAN": 309.0, "LAK": 303.6, "HSE06": 318.5}, {"member": "cell 7, site 160", "note": "Its form lies over another that a wider search found at its site."}, {"member": "cell 8, site 126"}, {"member": "cell 8, site 152", "note": "Its form is shallow in r²SCAN, and may ionise in a larger cell.", "r²SCAN": 257.2, "LAK": 258.8, "HSE06": 271.2}]}, {"quantity": "¹H's isotropic coupling at an H that isn't a hydroxyl's at charge 0 (with one electron trapped on metals), in MHz", "methods_and_checks": ["Plane-wave PAW DFT in VASP 6.6.1, with the potentials In_d, Ga_d_GW, Zn, O and H, at 450 eV, in a periodic amorphous cell of about 72 metal atoms, made self-consistent at the one k-point (¼, ¼, ¼). Each run begins with a rough one in PBEsol, which in a charged cell gives a BRMIX warning, as it starts from neutral atoms. Every run is a single point at a structure that r²SCAN relaxed in our DFT code, in a cell that a learned potential had quenched. A defect's structure is a minimum from a search about one site. It needn't be the lowest there, nor its charge the stable one. The cell has one defect for about 100 O, and a uniform background cancels any charge. Its O are matched to the perfect film's by the least movement, which also names any vacant site, and a distance from the defect is from the nearest of that site and its H. r²SCAN and LAK are meta-GGAs, and HSE06 is a screened hybrid. A hyperfine coupling, as ESR or ENDOR sees it, is between the cell's one unpaired electron and a nucleus, with the atoms at rest, scalar relativity and no spin–orbit coupling. It has an isotropic (Fermi contact) part and a dipolar one, and its principal values include both. The core's polarisation is included for O, and left out for the metals. The nuclear g-factors are 5.586 for ¹H, −0.758 for ¹⁷O, 1.231 for ¹¹⁵In, 1.344 for ⁶⁹Ga and 0.350 for ⁶⁷Zn, from PySCF's table. An atom's spin is that within its own sphere, so the atoms' spins add up to less than one, and H's small sphere holds only about 37% of a neutral H atom's. The spread is the share of the atoms over which the spin lies, by the participation ratio of their spins' sizes. The pattern's standard deviation is that in field of all the ESR lines together, resolved splittings included, from the couplings of all the cell's In, Ga and H, taken as those isotopes, over all directions, at a g of 2 and in a much greater field. It isn't one line's width, and where one nucleus gives most of it, ESR may see separate lines. In, Ga and Zn count as bonded to O within 2.65, 2.35 and 2.5 Å, and to H within 2.45, 2.2 and 2.25, and H to O within 1.3. Such a form is almost never the stable one, and many sites have none. Of about 2,100, 99% lay over the mean of the two neighbouring charges in HSE06, and a neutral H atom by 1.7 to 3.2 eV. In eight small radicals in r²SCAN, each element's largest principal values were on average within 3% of those of PySCF with all electrons. In another, whose spin lies in a p orbital of O, r²SCAN's isotropic part there was 50% too large, and HSE06's 4%. At a Zn with spin in its d shell, the core's term that is left out can exceed the isotropic coupling. In six defects' cells in r²SCAN, four k-points moved the largest isotropic coupling by at most 3%, though in three the gap closed, so a larger cell, which wasn't tried, might not hold the electron so. LAK's and HSE06's values are at r²SCAN's structure, and would differ at their own. No second code has repeated a film. Against the largest principal values at ten nuclei, of interstitial Zn in ZnSe, H in CaF₂, muonium in MgO and the radicals ZnH, GaO and InO, HSE06's median miss was 5%, with eight within 30%, which passes our bars of 15% and three quarters. r²SCAN's was 5%, and LAK's 6%. But the only Ga and In among them, in GaO and InO, were 46 and 68% too small in HSE06, 30 and 44% in r²SCAN, and 10 and 12% in LAK. We found no measured coupling of a vacancy, or in a film."], "members": [{"note": "Its form lies over another that a wider search found at its site."}, {"note": "Its form lies over another that a wider search found at its site.", "LAK": 9.0}, {"note": "Its form is shallow in r²SCAN, and may ionise in a larger cell.", "r²SCAN": 171.0, "LAK": 152.0, "HSE06": 161.0}, {"note": "Its form is shallow in r²SCAN, and may ionise in a larger cell. Its form is a separate and much higher structure. Its form relaxes to another structure in HSE06, and ionises.", "r²SCAN": 90.0, "LAK": 77.0, "HSE06": 83.0}, {"note": "Its form is shallow in r²SCAN, and may ionise in a larger cell."}, {"note": "Its form is shallow in r²SCAN, and may ionise in a larger cell. Its form lies over another that a wider search found at its site.", "r²SCAN": 64.0, "LAK": 60.0, "HSE06": 53.0}, {"note": "Its form is shallow in r²SCAN, and may ionise in a larger cell.", "r²SCAN": 227.0, "LAK": 220.0, "HSE06": 213.0}, {"note": "Its form lies over another that a wider search found at its site.", "r²SCAN": 7.0, "LAK": 5.0, "HSE06": 6.0}, {"note": "Its form is shallow in r²SCAN, and may ionise in a larger cell.", "r²SCAN": 238.0, "LAK": 215.0, "HSE06": 217.0}]}, {"quantity": "¹¹⁵In's isotropic coupling at the metal with the most spin at charge 0 (with one electron trapped on metals), in MHz", "methods_and_checks": ["Plane-wave PAW DFT in VASP 6.6.1, with the potentials In_d, Ga_d_GW, Zn, O and H, at 450 eV, in a periodic amorphous cell of about 72 metal atoms, made self-consistent at the one k-point (¼, ¼, ¼). Each run begins with a rough one in PBEsol, which in a charged cell gives a BRMIX warning, as it starts from neutral atoms. Every run is a single point at a structure that r²SCAN relaxed in our DFT code, in a cell that a learned potential had quenched. A defect's structure is a minimum from a search about one site. It needn't be the lowest there, nor its charge the stable one. The cell has one defect for about 100 O, and a uniform background cancels any charge. Its O are matched to the perfect film's by the least movement, which also names any vacant site, and a distance from the defect is from the nearest of that site and its H. r²SCAN and LAK are meta-GGAs, and HSE06 is a screened hybrid. A hyperfine coupling, as ESR or ENDOR sees it, is between the cell's one unpaired electron and a nucleus, with the atoms at rest, scalar relativity and no spin–orbit coupling. It has an isotropic (Fermi contact) part and a dipolar one, and its principal values include both. The core's polarisation is included for O, and left out for the metals. The nuclear g-factors are 5.586 for ¹H, −0.758 for ¹⁷O, 1.231 for ¹¹⁵In, 1.344 for ⁶⁹Ga and 0.350 for ⁶⁷Zn, from PySCF's table. An atom's spin is that within its own sphere, so the atoms' spins add up to less than one, and H's small sphere holds only about 37% of a neutral H atom's. The spread is the share of the atoms over which the spin lies, by the participation ratio of their spins' sizes. The pattern's standard deviation is that in field of all the ESR lines together, resolved splittings included, from the couplings of all the cell's In, Ga and H, taken as those isotopes, over all directions, at a g of 2 and in a much greater field. It isn't one line's width, and where one nucleus gives most of it, ESR may see separate lines. In, Ga and Zn count as bonded to O within 2.65, 2.35 and 2.5 Å, and to H within 2.45, 2.2 and 2.25, and H to O within 1.3. Such a form is almost never the stable one, and many sites have none. Of about 2,100, 99% lay over the mean of the two neighbouring charges in HSE06, and a neutral H atom by 1.7 to 3.2 eV. In eight small radicals in r²SCAN, each element's largest principal values were on average within 3% of those of PySCF with all electrons. In another, whose spin lies in a p orbital of O, r²SCAN's isotropic part there was 50% too large, and HSE06's 4%. At a Zn with spin in its d shell, the core's term that is left out can exceed the isotropic coupling. In six defects' cells in r²SCAN, four k-points moved the largest isotropic coupling by at most 3%, though in three the gap closed, so a larger cell, which wasn't tried, might not hold the electron so. LAK's and HSE06's values are at r²SCAN's structure, and would differ at their own. No second code has repeated a film. Against the largest principal values at ten nuclei, of interstitial Zn in ZnSe, H in CaF₂, muonium in MgO and the radicals ZnH, GaO and InO, HSE06's median miss was 5%, with eight within 30%, which passes our bars of 15% and three quarters. r²SCAN's was 5%, and LAK's 6%. But the only Ga and In among them, in GaO and InO, were 46 and 68% too small in HSE06, 30 and 44% in r²SCAN, and 10 and 12% in LAK. We found no measured coupling of a vacancy, or in a film."], "members": [{"note": "Its form lies over another that a wider search found at its site.", "r²SCAN": 3258.0, "LAK": 3285.0, "HSE06": 3417.0}, {"member": "cell 3, site 115, In 13 (4 O and 1 H)", "note": "Its form is shallow in r²SCAN, and may ionise in a larger cell.", "r²SCAN": 2237.0, "LAK": 2380.0, "HSE06": 2517.0}, {"note": "Its form is shallow in r²SCAN, and may ionise in a larger cell."}, {"member": "cell 5, site 77, In 24 (5 O)", "note": "Its form is shallow in r²SCAN, and may ionise in a larger cell. Its form lies over another that a wider search found at its site.", "r²SCAN": 2207.0, "LAK": 2092.0, "HSE06": 2350.0}, {"member": "cell 6, site 99, In 33 (3 O and 1 H)", "note": "Its form is shallow in r²SCAN, and may ionise in a larger cell.", "r²SCAN": 2303.0, "LAK": 2306.0, "HSE06": 2404.0}, {"r²SCAN": 5601.0, "LAK": 5834.0, "HSE06": 5756.0}, {"member": "cell 8, site 152, In 20 (4 O and 1 H)", "note": "Its form is shallow in r²SCAN, and may ionise in a larger cell.", "r²SCAN": 1586.0, "LAK": 1677.0, "HSE06": 1705.0}]}, {"quantity": "⁶⁹Ga's isotropic coupling at the metal with the most spin at charge 0 (with one electron trapped on metals), in MHz", "methods_and_checks": ["Plane-wave PAW DFT in VASP 6.6.1, with the potentials In_d, Ga_d_GW, Zn, O and H, at 450 eV, in a periodic amorphous cell of about 72 metal atoms, made self-consistent at the one k-point (¼, ¼, ¼). Each run begins with a rough one in PBEsol, which in a charged cell gives a BRMIX warning, as it starts from neutral atoms. Every run is a single point at a structure that r²SCAN relaxed in our DFT code, in a cell that a learned potential had quenched. A defect's structure is a minimum from a search about one site. It needn't be the lowest there, nor its charge the stable one. The cell has one defect for about 100 O, and a uniform background cancels any charge. Its O are matched to the perfect film's by the least movement, which also names any vacant site, and a distance from the defect is from the nearest of that site and its H. r²SCAN and LAK are meta-GGAs, and HSE06 is a screened hybrid. A hyperfine coupling, as ESR or ENDOR sees it, is between the cell's one unpaired electron and a nucleus, with the atoms at rest, scalar relativity and no spin–orbit coupling. It has an isotropic (Fermi contact) part and a dipolar one, and its principal values include both. The core's polarisation is included for O, and left out for the metals. The nuclear g-factors are 5.586 for ¹H, −0.758 for ¹⁷O, 1.231 for ¹¹⁵In, 1.344 for ⁶⁹Ga and 0.350 for ⁶⁷Zn, from PySCF's table. An atom's spin is that within its own sphere, so the atoms' spins add up to less than one, and H's small sphere holds only about 37% of a neutral H atom's. The spread is the share of the atoms over which the spin lies, by the participation ratio of their spins' sizes. The pattern's standard deviation is that in field of all the ESR lines together, resolved splittings included, from the couplings of all the cell's In, Ga and H, taken as those isotopes, over all directions, at a g of 2 and in a much greater field. It isn't one line's width, and where one nucleus gives most of it, ESR may see separate lines. In, Ga and Zn count as bonded to O within 2.65, 2.35 and 2.5 Å, and to H within 2.45, 2.2 and 2.25, and H to O within 1.3. Such a form is almost never the stable one, and many sites have none. Of about 2,100, 99% lay over the mean of the two neighbouring charges in HSE06, and a neutral H atom by 1.7 to 3.2 eV. In eight small radicals in r²SCAN, each element's largest principal values were on average within 3% of those of PySCF with all electrons. In another, whose spin lies in a p orbital of O, r²SCAN's isotropic part there was 50% too large, and HSE06's 4%. At a Zn with spin in its d shell, the core's term that is left out can exceed the isotropic coupling. In six defects' cells in r²SCAN, four k-points moved the largest isotropic coupling by at most 3%, though in three the gap closed, so a larger cell, which wasn't tried, might not hold the electron so. LAK's and HSE06's values are at r²SCAN's structure, and would differ at their own. No second code has repeated a film. Against the largest principal values at ten nuclei, of interstitial Zn in ZnSe, H in CaF₂, muonium in MgO and the radicals ZnH, GaO and InO, HSE06's median miss was 5%, with eight within 30%, which passes our bars of 15% and three quarters. r²SCAN's was 5%, and LAK's 6%. But the only Ga and In among them, in GaO and InO, were 46 and 68% too small in HSE06, 30 and 44% in r²SCAN, and 10 and 12% in LAK. We found no measured coupling of a vacancy, or in a film."], "members": [{"note": "Its form lies over another that a wider search found at its site.", "r²SCAN": 2330.0, "LAK": 2490.0, "HSE06": 2378.0}, {"note": "Its form is shallow in r²SCAN, and may ionise in a larger cell. Its form is a separate and much higher structure. Its form relaxes to another structure in HSE06, and ionises.", "r²SCAN": 2781.0, "LAK": 2993.0, "HSE06": 2880.0}, {"member": "cell 5, site 92, Ga 41 (3 O)", "r²SCAN": 971.0, "LAK": 992.0, "HSE06": 1058.0}, {"r²SCAN": 2540.0, "LAK": 2665.0, "HSE06": 2593.0}, {"note": "Its form lies over another that a wider search found at its site.", "r²SCAN": 1645.0, "LAK": 1734.0, "HSE06": 1656.0}], "agreement": {"all methods": {"on_each_member's_sign": {"agree": 5, "disagree": 0}, "on_each_pair's_order": {"disagree": 0}}, "LAK against r²SCAN": {"on_each_member's_sign": {"agree": 5, "disagree": 0}, "on_each_pair's_order": {"disagree": 0}, "mean_difference": 121.0, "mean_absolute_difference_as_percent_of_the_mean_size": 5.9}, "HSE06 against r²SCAN": {"on_each_member's_sign": {"agree": 5, "disagree": 0}, "on_each_pair's_order": {"disagree": 0}, "mean_difference": 59.6, "mean_absolute_difference_as_percent_of_the_mean_size": 2.9, "mean_absolute_difference_in_changes_between_members_as_percent_of_their_mean_size": 4.8}}}]}